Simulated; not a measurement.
{"formula": "La4Te3S", "space_group": "R-3m", "property": "orbital make-up of the electronic states", "method": {"name": "r²SCAN+rVV10, with Löwdin's projections of the states", "program": "our DFT code", "known_error": "In our tests on 61 crystals, our DFT code and VASP agreed within 0.05 eV on a centre and 1 point on a share nine times in ten, but another choice of orbitals often changes a share by 10 to 60% of itself, and typically moves a centre by 0.1 eV, or by 0.3 for an early metal's d and 0.7 for a metal's p."}, "notes": ["Our DFT code projects the states on free atoms' orbitals, made orthogonal by Löwdin's method, and our own script averages over energy, so counts and shares are approximate.", "A shell's centre is the mean energy of the middle 80% of its filled states, over all its element's atoms, and its marks are the means around their 10% and 90% points. Its count includes its share of the bonds, so a formally empty shell has one too.", "Energies are from the Fermi level, and states are counted down to −12 eV, or −17 for La 5d, Te 5s, Te 5p and S 3p. A shell may have gaps between its marks, so its centre is a mean and needn't be a level. Weight in a distant band can pull a mark far out, and the centre too.", "Densities of states are of both spins, and are converged to about 5%, except beside narrow peaks and in dips. Those at the Fermi level are averaged over about 0.1 eV, so beside a steep edge they take in its tail.", "The rest of the states lies in shells that aren't named, such as most elements' outer s, or in no orbital, as between the atoms. Most metals' empty p shells aren't projected on, so their neighbours' counts and shares take in part of that weight.", "The d shell of La is wide enough to take in part of the neighbours' states, so its weight in the filled states and at the Fermi level can be too high.", "The f shell of La is empty in the free atom, so its count is mixed in from other states, and its weight in the filled states and at the Fermi level depends much on the projection.", "These states are calculated without spin–orbit coupling, which would split Te 5p."], "structure": {"cell": {"a": 4.423, "c": 44.586}, "sites": [["La", "6c", 0, 0, 0.133], ["La", "6c", 0, 0, 0.376], ["Te", "3a", 0, 0, 0], ["Te", "6c", 0, 0, 0.2458], ["S", "3b", 0, 0, 0.5]], "relaxed_in": "r²SCAN+rVV10", "starting_structure": "a calculated one from the Alexandria database"}, "values": {"filled_shells": {"La 5d": {"electrons_per_atom": 2.2, "centre_eV": null, "lower_mark_eV": null, "upper_mark_eV": -0.3}, "La 4f": {"electrons_per_atom": 0.2, "centre_eV": -2.11, "lower_mark_eV": -4.6, "upper_mark_eV": -0.1}, "Te 5s": {"electrons_per_atom": 1.6, "centre_eV": -12.21, "lower_mark_eV": -12.5, "upper_mark_eV": -12.0}, "Te 5p": {"electrons_per_atom": 4.4, "centre_eV": -3.95, "lower_mark_eV": -5.0, "upper_mark_eV": -3.2}, "S 3p": {"electrons_per_atom": 4.5, "centre_eV": -4.77, "lower_mark_eV": -5.4, "upper_mark_eV": -3.9}}, "states_at_the_fermi_level_per_eV_per_atom": 0.55, "mean_states_per_eV_per_atom_in_ranges_from_the_fermi_level": {"−1.5 to 0 eV": 0.33, "−0.3 to 0 eV": 0.45, "0 to 0.3 eV": 0.72, "0 to 1.5 eV": 2.18}, "shares_at_the_fermi_level_percent": {"La 5d": 71, "La 4f": 17, "Te 5p": 4, "S 3p": 1, "the rest": 6}, "states_at_the_fermi_level_per_eV_per_atom_of_its_element": {"La 5d": 0.79, "La 4f": 0.18, "Te 5s": 0.004, "Te 5p": 0.063, "S 3p": 0.04}}, "ground_state": {"method": "r²SCAN+rVV10", "program": "our DFT code", "energy_above_hull_meV_per_atom": 16, "magnetic_order": "none"}, "notes_on_the_results": {"notes": ["Part of La 5d lies far down, among the s bands, which pull its lower mark down to −8.5 eV, and can pull its centre too, which comes out at −3.11 eV, so neither is given as a value.", "Within 1.5 eV of the Fermi level the density of states, per eV and atom and averaged over about 0.1 eV, is highest (9.26) at the upper end of that range. Within 1.5 eV of the Fermi level it is lowest (0.091) at the lower end of that range."]}, "run_times": {"this_property": ["Our DFT code, r²SCAN+rVV10 single point with density of states (8 atoms, 9×9×9 k-mesh, 17×17×17 k-mesh for the density of states): 48 s on 16 vCPUs (AMD EPYC)."]}}